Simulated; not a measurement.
{"formula": "In3AlAs4", "space_group": "P-43m", "property": "core-level shift in X-ray photoemission", "of": {"line": "In 3d", "reference": "indium, in space group 139"}, "method": {"name": "r²SCAN without spin–orbit coupling, with a core electron taken out of one atom in a supercell of 32 atoms, and the valence electrons relaxed (ΔSCF). Our own script subtracts the reference crystal's result", "program": "VASP 6.6.1, with our DFT code and pydefect 0.10.1 for a charged supercell's images", "known_error": "In our tests on 31 lines of mostly covalent crystals with a gap and no oxygen or halogen, it missed the measured shifts by 0.3 eV on average, usually too high, and by about 0.9 in diamond, AlN and ZnS, while in ionic oxides most shifts were about 1 eV too high."}, "notes": ["The hole leaves the supercell charged. The screening part includes a correction of +0.20 eV for its periodic images, with the electrons' permittivity of 11.0 that our DFT code gives in r²SCAN.", "Counted from the valence band's top, as the known error's measurements of such crystals are too, a shift tells as much of that top as of the atom's charge. Counted from the Fermi level, as most spectra are, the line would lie higher by up to that top's real distance from the conduction band. The top is r²SCAN's, whose error differs between kinds of state, so a small shift between two crystals with unlike tops may be the functional's.", "A positive shift is a higher binding energy than the reference's. The initial-state part is from the level's depth in the ground state, and the screening part is positive where the hole is screened less well than in the reference. Satellites, vibrations and surfaces are left out.", "The level's depth is from the crystal's own cell, and the screening part from two runs of the supercell with the same settings, with the hole and without. There the hole's atom is a species of its own, and the others may have softer PAW files.", "The reference was calculated at its measured structure."], "caution": "The crystal's structure or ground state is in some doubt; see the notes after the results.", "structure": {"cell": {"a": 5.972}, "sites": [["In", "3c", 0, 0.5, 0.5], ["Al", "1a", 0, 0, 0], ["As", "4e", 0.2391, 0.2391, 0.2391]], "relaxed_in": "r²SCAN+rVV10", "starting_structure": "an ordered model of a disordered alloy, made by putting other elements into a structure from the Materials Project or the Crystallography Open Database and relaxing it with the learned potential PET-OMat"}, "values": {"binding_energy_from_the_valence_band_top_eV": 443.82, "binding_energy_shift_eV": -0.08, "initial_state_part_eV": -0.62, "screening_part_eV": 0.54, "counted_from": "the valence band's top", "reference_counted_from": "the Fermi level"}, "ground_state": {"method": "r²SCAN+rVV10", "program": "our DFT code", "energy_above_hull_meV_per_atom": 8, "magnetic_order": "none"}, "notes_on_the_results": {"notes": ["The remaining notes are on the crystal's structure and ground state.", "At its size, the gap in r²SCAN+rVV10 is typically 20 to 40% too narrow, by our tests, and can be under half the real one."]}, "run_times": {"this_property": ["Our DFT code, r²SCAN DFPT permittivity and Born charges with their ground state (8 atoms, 256 k-points, 256-point k-mesh for the density and further k-points of its own for the field's response): 22 s on 16 vCPUs (AMD EPYC).", "pydefect, image-charge correction: 1 s on 4 vCPUs (AMD EPYC).", "Its runs, timed or not, include those on its reference."]}}